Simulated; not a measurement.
{"formula": "Y4IrSe3", "space_group": "Cmmm", "property": "Bader charges", "method": {"name": "r²SCAN, with Bader's analysis of the density", "program": "our DFT code", "known_error": "In our tests on over 100 crystals, our DFT code's and VASP's mean charges of an element differed by 0.01 e in the median, and by about 0.3 e at most, in perchlorates, where our DFT code's match a calculation with all the electrons."}, "notes": ["Sites are numbered by element in the order of the structure's list, and are given only where an element's atoms differ by 0.05 e or more.", "A Bader charge is not an oxidation state: in a salt it's usually smaller, and in an alloy it also counts how the atoms share the space.", "Our own script averages the atoms' charges, and gives any maximum of the density on a bond between two like atoms of a non-metal or metalloid to those atoms.", "Electrons between the atoms, as in an electride, count as an atom's unless the density has a maximum there.", "The values leave out spin–orbit coupling."], "caution": "The crystal's structure or ground state is in some doubt; see the notes after the results.", "values": {"mean_charges_e": {"Y": 1.76, "Ir": -2.55, "Se": -1.5}, "charges_of_unlike_sites_e": {"Se1": -1.46, "Se2": -1.52}, "mean_basin_volumes_Å3": {"Y": 15.8, "Ir": 35.4, "Se": 32.8}}, "structure": {"cell": {"a": 8.407, "b": 11.674, "c": 4.014}, "sites": [["Y", "4g", 0.2716, 0, 0], ["Y", "4j", 0, 0.2655, 0.5], ["Ir", "2c", 0.5, 0, 0.5], ["Se", "2d", 0, 0, 0.5], ["Se", "4e", 0.25, 0.25, 0]], "relaxed_in": "r²SCAN", "starting_structure": "a calculated one from the Alexandria database"}, "ground_state": {"method": "r²SCAN", "program": "our DFT code", "energy_above_hull_meV_per_atom": 27, "magnetic_order": "antiferromagnetic"}, "notes_on_the_results": {"notes": ["The remaining notes are on the crystal's structure and ground state.", "Only some starts reach its moments, and DFT often gives such a metal moments that the real one lacks, so this one's may not be real.", "Spin–orbit coupling takes the ground state's density of states at the Fermi level from 0.38 to 0.54 per eV per atom. So large a change may come from a sharp peak, and is then unreliable."]}, "run_times": {"this_property": ["Our DFT code, r²SCAN single point with Bader charges (16 atoms, 216 k-points, spin-polarised): 40 s on 16 vCPUs (AMD EPYC)."]}}